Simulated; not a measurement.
{"formula": "LiV4Ru5", "space_group": "P4/mmm", "property": "magnetic ground state among collinear orders", "method": {"name": "r²SCAN", "program": "dft", "known_error": "On metals of V to Ni other than oxides and halides in our tests, it told rightly whether a magnet has a net moment or is an antiferromagnet in 82 of 96, made strong magnets' net moments 14% too large on average, and gave moments to 13 of 22 that have no magnetic order. Its competing phases and elements may have used any of our builds. Put on one zero, their energies agreed within 0.13 meV per atom in nine of ten, but about one magnetic run in fifty ended in another state."}, "notes": ["The moments are spins alone, and a site's is that within a sphere whose radius is about 0.4 of its atom's shortest bond.", "A label such as V1 counts that element's sites, in the structure's order.", "The polarisation is averaged over about 0.1 eV.", "Moments that are too large can reverse the polarisation's sign, as they do in iron.", "In our tests r²SCAN made most magnetic metals' net moments too large, a few by over half. A weak moment can be several times too large, and even a large one may not be real."], "caution": "Some of these results are doubtful; see the notes after them.", "structure": {"cell": {"a": 2.979, "c": 14.806}, "sites": [["Li", "1a", 0, 0, 0], ["V", "2g", 0, 0, 0.1879], ["V", "2g", 0, 0, 0.3967], ["Ru", "1d", 0.5, 0.5, 0.5], ["Ru", "2h", 0.5, 0.5, 0.1013], ["Ru", "2h", 0.5, 0.5, 0.2988]], "relaxed_in": "r²SCAN", "starting_structure": "a calculated one from the Alexandria database"}, "values": {"magnetic_order": "ferromagnetic", "kind_of_order_is_decided_in_this_method": false, "net_moment_μB_per_formula_unit": 0.98, "magnetisation_T": 0.087, "site_moments_μB": {"V1": 0.12, "V2": 0.5, "Ru1": -0.03, "Ru2": -0.06, "Ru3": -0.11}, "spin_polarisation_at_fermi_level_percent": 34, "list_of_orders": [{"order": "parallel spins", "energy_meV_per_magnetic_atom": 0}, {"order": "spins opposed in none of the V2–V2 pairs at 3.06 Å and all at 11.75 Å", "energy_meV_per_magnetic_atom": 0.4}, {"order": "spins opposed in all of the V2–V2 pairs at 3.06 Å and all at 11.75 Å (0.4 μB on V)", "energy_meV_per_magnetic_atom": 4.9}, {"order": "spins opposed in all of the V2–V2 pairs at 3.06 Å and none at 11.75 Å (0.4 μB on V)", "energy_meV_per_magnetic_atom": 5.0}]}, "ground_state": {"method": "r²SCAN", "program": "dft", "energy_above_hull_meV_per_atom": 37}, "notes_on_the_results": {"notes": ["By their coarse meshes of k-points, the list's energies can be several meV off.", "The magnetic order is undecided, since the lowest states are too close to rank with confidence. One of them has opposed spins and no net moment, and the values are for another. DFT often gives a metal weak moments that the real one lacks, so this one's may not be real.", "This is the lowest state found from 13 collinear starts. The list's distances and energies, per magnetic atom, are from rougher runs with fewer k-points, on the structure relaxed from parallel spins. With the full k-points, and relaxed only where that promised a gain, the best other state lies 0.3 meV per magnetic atom higher. The list leaves out the state without moments, which lies at +5.9. The atoms that count as magnetic here are half of the V."]}}